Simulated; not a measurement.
{"formula": "NbVO4", "space_group": "C222_1", "property": "magnetic ground state among collinear orders", "method": {"name": "r²SCAN+U (U = 1 eV on V)", "program": "dft", "known_error": "On oxides and halides with a U in our tests, it told rightly whether a magnet has a net moment or is an antiferromagnet in 158 of 184, missed measured ordered moments by 0.3 μB on average, and gave an order to 10 of 11 that really have none. Its competing phases and elements may have used any of our builds. Put on one zero, their energies agreed within 0.13 meV per atom in nine of ten, but about one magnetic run in fifty ended in another state."}, "notes": ["The moments are spins alone, and a site's is that within a sphere whose radius is about 0.4 of its atom's shortest bond.", "In our tests on oxides, the gap in r²SCAN with a U missed measured ones by 0.5 eV on average, and was about as often too wide as too narrow."], "caution": "Some of these results are doubtful; see the notes after them.", "structure": {"cell": {"a": 5.502, "b": 5.526, "c": 9.658}, "sites": [["Nb", "4b", 0, 0.2287, 0.25], ["V", "4a", 0.7386, 0, 0], ["O", "8c", 0.0021, 0.2448, 0.0441], ["O", "8c", 0.2456, 0.5036, 0.7847]], "relaxed_in": "r²SCAN+U (U = 1 eV on V)", "starting_structure": "a calculated one from the Materials Project"}, "values": {"magnetic_order": "ferromagnetic", "kind_of_order_is_decided_in_this_method": true, "net_moment_μB_per_formula_unit": 2.0, "magnetisation_T": 0.32, "site_moments_μB": {"V": 1.54}, "list_of_orders": [{"order": "parallel spins", "energy_meV_per_magnetic_atom": 0}, {"order": "spins opposed in none of the V–V pairs at 3.90 Å and 1/4 at 5.50 Å", "energy_meV_per_magnetic_atom": 1.2}, {"order": "spins opposed in none of the V–V pairs at 3.90 Å and half at 5.50 Å", "energy_meV_per_magnetic_atom": 2.5}, {"order": "spins opposed in half of the V–V pairs at 3.90 Å and none at 5.50 Å", "energy_meV_per_magnetic_atom": 26}, {"order": "spins opposed in all of the V–V pairs at 3.90 Å and none at 5.50 Å", "energy_meV_per_magnetic_atom": 51}]}, "ground_state": {"method": "r²SCAN+U", "program": "dft", "energy_above_hull_meV_per_atom": 62}, "notes_on_the_results": {"notes": ["By their coarse meshes of k-points, the list's energies can be several meV off.", "In a separate calculation of its elastic constants at 0 K, a strain lowered the structure's energy, so it came out mechanically unstable. These values are for it undistorted.", "The crystal lies 62 meV per atom above another structure of this formula, one from OQMD in space group C2/m.", "The pairs that O bridges at over 140° are V–O–V at 3.90 Å (155°).", "This is the lowest state found from 11 collinear starts. The list's distances and energies, per V, are from rougher runs with fewer k-points, on the structure relaxed from parallel spins. With the two compared states relaxed and with the full k-points, the best other state of short period (spins opposed in none of the pairs at 3.90 Å and half at 5.50 Å) lies 2.5 meV per V higher. An order that turns over less often, as with two layers up and two down, or unevenly, as with one spin in four, lies closer to parallel spins, at +1.2 meV per V with the full k-points, but isn't counted as the best other state. The list leaves out further states, from +28 up.", "The electrons with a U may settle in several states, and this is the lowest that a search found in this cell."]}}